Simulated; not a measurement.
{"conductor": "Ti (hcp)", "boundary": "(31-42) twin boundary", "disorientation_deg": 44, "series": ["The resistance of grain boundaries in Ti (hcp): twins by 180° about the boundary's normal", "The resistance of the (31-42) twin boundary in hcp conductors"], "method": "Landauer transmission at zero bias between two semi-infinite perfect crystals, from plane-wave PAW DFT in our DFT code, in r²SCAN, PBEsol and LDA, all on one structure. The junction's potential comes from a slab of 329 atoms, with about 15 Å or more of each crystal, k-points that span 38 Å or more, a Gaussian smearing of 0.1 eV and no search for lower electronic states. Each crystal's potential comes from a bulk run of its own. The plane waves fade out smoothly around 360 eV in r²SCAN, 330 eV in PBEsol and 360 eV in LDA. The conductance per area, G, is averaged over the electrons' energies at 300 K, with the atoms at rest, and is summed over 255 inequivalent k-points in r²SCAN, which the program refined. With G₁ and G₂ the perfect crystals' ballistic conductances, the specific resistance is 1/G − (1/G₁ + 1/G₂)/2, a formula that takes the arriving electrons' directions to be randomised. G is both spins' sum, as if they mixed freely in the crystals. 1 fΩ m² is 10⁻¹⁵ Ω m². In r²SCAN, PBEsol and LDA we left out the program's second self-consistent run, at 300 K and on refined k-points.", "structure_found_by": "The clean boundary is flat, ordered and at 0 K. 6,188 trials on interatomic potentials, ranked by the learned potential PET-MAD, proposed its forms. r²SCAN relaxed the best in a periodic bicrystal, whose boundaries are about 14 Å apart, and this is the lowest that ended soundly, or the simplest that ties with it. It was then set between two perfect crystals at r²SCAN's lattice, which were held at the offset of that bicrystal's grains, and r²SCAN relaxed the 26 Å between them again, in a slab with about 7 Å or more of each.", "tests": "On 15 ordered grain boundaries in 11 conductors, 25 Å of each crystal in the slab changed the resistance by at most 0.5%. Relaxing a region about 10 Å thicker around each of those boundaries changed its resistance by at most 2%. As a second code, SIESTA with TBtrans repeated 200 of our smaller ordered boundaries in PBEsol, on the same structures and by the same formula. Of those, 95 had a guest, and 183 were drawn at random. It gave no result on 2 more. Our DFT code's whole resistance differed from SIESTA's by a median 1.3%, and by at most 20%.", "lab_check": "This method missed its lab check. As a share of what measured polycrystals show for each boundary crossed, which is itself uncertain by up to twofold, the median resistance of clean coincidence boundaries was about 90% in Al, 20% in Cu and 20% in Ni. Against less certain measurements it was about 50% in Au and 80% in Mo. Aluminium's coherent twin resisted 9 times as much as in its one measurement, in each of two programs. Earlier studies by this method missed too, as real boundaries in bulk metals resisted more than the calculated ones.", "doubts": ["Some of these results are doubtful; see the notes after them."], "results": {"r²SCAN": {"specific_resistance_fOhm_m2": 3.09, "conductance_per_fOhm_m2": 0.2108, "perfect_crystal's_ballistic_conductance_per_fOhm_m2": 0.605, "percent_of_channels_reflected": 65.2, "specific_resistance_by_spin_fOhm_m2": {"up": 5.83, "down": 6.55}, "program's_estimate_of_the_k_sum's_error_in_the_conductance_percent": 0.7}, "PBEsol": {"specific_resistance_fOhm_m2": 2.59, "conductance_per_fOhm_m2": 0.2396, "perfect_crystal's_ballistic_conductance_per_fOhm_m2": 0.632, "percent_of_channels_reflected": 62.1, "specific_resistance_by_spin_fOhm_m2": {"up": 5.2, "down": 5.2}, "program's_estimate_of_the_k_sum's_error_in_the_conductance_percent": 0.9}, "LDA": {"specific_resistance_fOhm_m2": 2.52, "conductance_per_fOhm_m2": 0.2448, "perfect_crystal's_ballistic_conductance_per_fOhm_m2": 0.639, "percent_of_channels_reflected": 61.7, "specific_resistance_by_spin_fOhm_m2": {"up": 5.04, "down": 5.04}, "program's_estimate_of_the_k_sum's_error_in_the_conductance_percent": 0.8}}, "range_across_methods_as_percent_of_their_mean": 20.9, "resistivity_that_one_such_boundary_across_a_line_every_10_nm_would_add_uOhm_cm": {"r²SCAN": 30.9, "PBEsol": 25.9, "LDA": 25.2}, "copper_calculated_likewise": {"boundary": "Σ5 (210)[001] symmetric tilt boundary", "specific_resistance_fOhm_m2": {"r²SCAN": 0.142, "PBEsol": 0.14, "LAK": 0.146}, "this_boundary's_over_that": {"r²SCAN": 22, "PBEsol": 18}}, "the_boundary": {"about": "In r²SCAN, for the clean boundary in the periodic bicrystal. A bond joins atoms within 3.52 Å. An atom is disturbed if its neighbours lie, as a root mean square, over a tenth of the shortest bond from their places in either grain. The grains are distorted even in their middles, so the bicrystal's two boundaries interact. ", "lattice_constants_A": [2.936, 2.936, 4.638], "energy_J_m2": 0.703, "excess_volume_A3_per_A2": 0.12, "repeat's_area_A2": 102.6, "the_boundary's_plane_is": "no mirror or glide plane", "disturbed_atoms_per_nm2": 40.9, "net_bonds_missing_per_nm2": 11.7, "shortest_distances_A": {"bicrystal": {"Ti–Ti": 2.54}, "bulk": {"Ti–Ti": 2.87}}}, "its_electrons": {"method": "r²SCAN", "percent_reflected_at_0.15_eV_below_the_Fermi_level_at_it_and_0.15_eV_above": [63, 65, 68], "least_and_most_moment_muB": {"Ti": [-0.6, 0.64]}}, "structure": {"repeat_in_the_plane_A": [[13.7651, 0.0, 0.0], [-0.6308, 7.4559, 0.0]], "lower_crystal": {"fills_the_heights_below_A": 0.898, "vectors_A": [[6.8825, 0.0, 0.0], [-0.6308, 7.4559, 0.0], [-1.8783, 2.153, 0.6746]], "atoms_A": [["Ti", 11.087, 3.045, 5.733], ["Ti", 10.776, 0.42, 6.858]]}, "atoms_between_A": [["Ti", 9.203, 2.883, 1.01], ["Ti", 2.329, 2.879, 1.011], ["Ti", 10.145, 5.558, 1.454], ["Ti", 3.271, 5.559, 1.458], ["Ti", 7.328, 5.034, 1.693], ["Ti", 0.454, 5.034, 1.672], ["Ti", 8.897, 0.255, 2.133], ["Ti", 2.017, 0.25, 2.14], ["Ti", 5.457, 7.18, 2.368], ["Ti", 12.334, 7.19, 2.355], ["Ti", 7.024, 2.407, 2.816], ["Ti", 0.145, 2.421, 2.804], ["Ti", 4.214, 1.89, 3.021], ["Ti", 11.089, 1.885, 3.037], ["Ti", 5.14, 4.557, 3.512], ["Ti", 12.032, 4.564, 3.477], ["Ti", 2.335, 4.049, 3.708], ["Ti", 9.216, 4.03, 3.709], ["Ti", 3.268, 6.739, 4.17], ["Ti", 10.14, 6.711, 4.15], ["Ti", 0.463, 6.175, 4.386], ["Ti", 7.328, 6.187, 4.386], ["Ti", 2.041, 1.425, 4.815], ["Ti", 8.898, 1.406, 4.835], ["Ti", 12.98, 0.88, 5.022], ["Ti", 6.081, 0.897, 5.077], ["Ti", 0.148, 3.542, 5.505], ["Ti", 7.02, 3.56, 5.518], ["Ti", 11.086, 3.035, 5.731], ["Ti", 4.224, 3.004, 5.773], ["Ti", 12.037, 5.729, 6.151], ["Ti", 5.163, 5.723, 6.191], ["Ti", 9.211, 5.194, 6.407], ["Ti", 2.362, 5.187, 6.369], ["Ti", 10.797, 0.399, 6.838], ["Ti", 3.898, 0.362, 6.936], ["Ti", 0.461, 7.392, 7.024], ["Ti", 7.345, 7.337, 7.106], ["Ti", 8.885, 2.568, 7.528], ["Ti", 2.027, 2.638, 7.553], ["Ti", 12.998, 2.027, 7.763], ["Ti", 6.09, 2.0, 7.773], ["Ti", 0.166, 4.771, 8.115], ["Ti", 7.036, 4.712, 8.199], ["Ti", 11.105, 4.202, 8.375], ["Ti", 4.231, 4.202, 8.453], ["Ti", 12.028, 6.801, 8.857], ["Ti", 5.119, 6.811, 8.964], ["Ti", 9.209, 6.313, 9.134], ["Ti", 2.335, 6.159, 9.237], ["Ti", 10.796, 1.571, 9.444], ["Ti", 3.931, 1.551, 9.501], ["Ti", 1.167, 0.935, 9.602], ["Ti", 7.975, 1.032, 9.786], ["Ti", 8.958, 3.613, 10.24], ["Ti", 12.968, 3.357, 10.314], ["Ti", 2.079, 3.403, 10.415], ["Ti", 6.123, 3.26, 10.451], ["Ti", 7.01, 5.998, 10.976], ["Ti", 0.047, 6.008, 10.991], ["Ti", 11.165, 5.404, 11.246], ["Ti", 4.258, 5.246, 11.296], ["Ti", 12.76, 0.791, 11.324], ["Ti", 5.734, 0.575, 11.555], ["Ti", 2.884, 0.16, 11.603], ["Ti", 9.926, 0.064, 11.697], ["Ti", 10.783, 2.551, 12.218], ["Ti", 3.962, 2.562, 12.54], ["Ti", 1.955, 4.751, 12.602], ["Ti", 8.997, 4.591, 12.61], ["Ti", 7.88, 1.836, 12.754], ["Ti", 1.082, 1.809, 12.921], ["Ti", 13.001, 3.992, 12.934], ["Ti", 6.258, 4.143, 13.003], ["Ti", 11.303, 7.185, 13.551], ["Ti", 0.121, 6.485, 13.817], ["Ti", 6.06, 6.779, 13.914], ["Ti", 2.979, 6.954, 13.989], ["Ti", 8.758, 6.472, 14.347], ["Ti", 10.903, 4.547, 14.727], ["Ti", 4.042, 4.451, 14.724], ["Ti", 9.986, 1.713, 14.856], ["Ti", 1.095, 3.937, 14.847], ["Ti", 8.092, 3.77, 14.925], ["Ti", 5.746, 2.089, 14.993], ["Ti", 12.767, 2.17, 15.129], ["Ti", 2.886, 1.81, 15.246], ["Ti", 11.042, 7.196, 16.093], ["Ti", 4.438, 7.136, 16.127], ["Ti", 0.768, 0.295, 16.187], ["Ti", 7.782, 0.435, 16.209], ["Ti", 6.223, 5.072, 16.393], ["Ti", 13.013, 4.9, 16.55], ["Ti", 2.118, 5.704, 16.623], ["Ti", 8.945, 5.488, 16.991], ["Ti", 10.73, 3.246, 17.277], ["Ti", 1.15, 2.953, 17.339], ["Ti", 4.045, 3.42, 17.388], ["Ti", 7.859, 2.951, 17.418], ["Ti", 2.987, 0.765, 17.924], ["Ti", 9.904, 0.654, 18.033], ["Ti", 12.704, 1.296, 18.136], ["Ti", 5.785, 1.308, 18.24], ["Ti", 11.2, 5.969, 18.606], ["Ti", 4.177, 6.049, 18.641], ["Ti", 0.217, 6.512, 18.761], ["Ti", 6.979, 6.544, 18.802], ["Ti", 12.955, 3.885, 19.291], ["Ti", 6.165, 3.911, 19.356], ["Ti", 2.036, 4.43, 19.512], ["Ti", 9.025, 4.401, 19.569], ["Ti", 1.076, 1.703, 19.972], ["Ti", 8.012, 1.709, 19.964], ["Ti", 10.817, 2.262, 20.188], ["Ti", 3.895, 2.302, 20.136], ["Ti", 2.371, 7.061, 20.645], ["Ti", 9.21, 7.037, 20.633], ["Ti", 5.826, 0.112, 20.867], ["Ti", 12.673, 0.091, 20.839], ["Ti", 4.224, 4.904, 21.308], ["Ti", 11.139, 4.874, 21.388], ["Ti", 7.049, 5.417, 21.576], ["Ti", 0.175, 5.431, 21.499], ["Ti", 6.074, 2.731, 21.99], ["Ti", 13.02, 2.718, 21.987], ["Ti", 8.908, 3.242, 22.213], ["Ti", 2.066, 3.258, 22.198], ["Ti", 7.995, 0.571, 22.699], ["Ti", 1.098, 0.59, 22.659], ["Ti", 10.821, 1.1, 22.87], ["Ti", 3.911, 1.112, 22.899], ["Ti", 9.254, 5.869, 23.334], ["Ti", 2.332, 5.884, 23.34], ["Ti", 12.071, 6.41, 23.578], ["Ti", 5.148, 6.415, 23.561], ["Ti", 11.105, 3.723, 24.021], ["Ti", 4.242, 3.736, 24.026], ["Ti", 0.152, 4.256, 24.229], ["Ti", 7.063, 4.252, 24.237], ["Ti", 12.984, 1.578, 24.703], ["Ti", 6.116, 1.581, 24.683], ["Ti", 2.036, 2.109, 24.899], ["Ti", 8.936, 2.094, 24.926], ["Ti", 0.486, 6.88, 25.371], ["Ti", 7.346, 6.875, 25.364], ["Ti", 3.299, 7.4, 25.586], ["Ti", 10.164, 7.399, 25.587], ["Ti", 2.354, 4.727, 26.034], ["Ti", 9.24, 4.722, 26.052], ["Ti", 5.173, 5.243, 26.276], ["Ti", 12.058, 5.247, 26.264], ["Ti", 4.225, 2.571, 26.713], ["Ti", 11.119, 2.569, 26.721]], "upper_crystal": {"fills_the_heights_above_A": 26.828, "vectors_A": [[-6.8825, 0.0, 0.0], [0.6308, -7.4559, 0.0], [1.8783, -2.153, 0.6746]], "atoms_A": [["Ti", 2.048, 4.411, 19.519], ["Ti", 2.358, 7.036, 20.643]]}}, "notes_on_the_results": {"doubts": ["The bicrystal in which it was searched was distorted even in its grains' middles, so thicker grains may have another form.", "In PBEsol and LDA: the program warned of lost moment."]}, "run_times": ["r²SCAN relaxation between two leads, in our DFT code (237 atoms): 128 s on one H100.", "r²SCAN transmission in our DFT code (329 atoms): 1,262 s on one H100.", "PBEsol transmission in our DFT code (329 atoms): 1,005 s on one H100.", "LDA transmission in our DFT code (329 atoms): 1,133 s on one H100."]}